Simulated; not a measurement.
{"formula": "Ac2SnAt2", "space_group": "R-3m", "property": "effective masses", "method": {"name": "r²SCAN+rVV10 without spin–orbit coupling or phonons, as the bare bands' conductivity masses, averaged over each edge's carriers at 300 K", "program": "The DFT code and BoltzTraP2 26.3.1", "known_error": "Without spin–orbit coupling, masses in compounds of Tl, Pb, Bi, Po or At can be far off, and in our tests on two lead chalcogenides were about four times the measured ones or more."}, "notes": ["A carrier's mass is the harmonic mean over directions.", "The distance to the next band is the least at one k-point, among the states within 0.1 eV of the edge.", "Spin–orbit coupling on its heavy atoms can change the masses markedly.", "Spin–orbit coupling splits a degenerate valence top, and can make the holes' density-of-states mass lighter.", "Coordinates of k are in the reciprocal axes of the conventional cell.", "The remaining notes are on the crystal's structure and ground state.", "Nearly all the compounds of At from which the hull is built are copies of like elements' compounds, so a missing competing phase is likelier than usual.", "Spin–orbit coupling, left out unless a result names it, is strong in At. In our r²SCAN tests it raised four astatides' formation energies by 0.2 eV per At atom, lowered KAtF₄'s by as much, and narrowed the astatides' gaps by up to 0.9 eV.", "The ground state's two gaps alone don't show whether spin–orbit coupling has inverted the bands.", "With spin–orbit coupling a gap in r²SCAN+rVV10 is usually too narrow, unless the bands are inverted, so it needn't be nearer the real one than the gap without."], "caution": "Some of these results are doubtful; see the notes after them.", "structure": {"cell": {"a": 4.829, "c": 33.843}, "sites": [["Ac", "6c", 0, 0, 0.3874], ["Sn", "3a", 0, 0, 0], ["At", "6c", 0, 0, 0.2156]], "relaxed_in": "r²SCAN+rVV10", "starting_structure": "a guess, made by putting other elements into another crystal's structure, with its cell estimated from like compounds, by learned potentials and a fit to DFT's volumes"}, "values": {"electron_mass_mₑ": 0.42, "electron_masses_by_direction_mₑ": {"in the ab plane": 0.28, "along c": 23}, "electron_density_of_states_mass_mₑ": 2.1, "effective_density_of_conduction_states_at_300_K_per_cm3": 7.5e+19, "conduction_bottom_at": "zone-boundary point k = (0, 0.5, 1)", "distance_to_the_next_conduction_band_eV": 1.61, "hole_mass_mₑ": 1.4, "hole_masses_by_direction_mₑ": {"in the ab plane": 0.99, "along c": 11}, "hole_density_of_states_mass_mₑ": 3.7, "effective_density_of_valence_states_at_300_K_per_cm3": 1.8e+20, "valence_top_at": "Γ", "distance_to_the_next_valence_band_eV": 0.0}, "ground_state": {"method": "r²SCAN+rVV10", "program": "dft", "energy_above_hull_meV_per_atom": 0, "magnetic_order": "none"}, "notes_on_the_results": {"notes": ["Two bands meet at the valence top, to within 5 meV.", "Spin–orbit coupling may invert these bands, which would make these masses false.", "The remaining notes are on the crystal's structure and ground state.", "At its size, the gap in r²SCAN+rVV10 is typically 20 to 40% too narrow, by our tests, and can be under half the real one."]}, "run_times": {"this_property": ["r²SCAN+rVV10 single point with band energies (5 atoms, 100 k-points, bands at 42 k-points): 30 s on 4 vCPUs (Intel Xeon).", "r²SCAN+rVV10 single point with band energies, 5 runs (5 atoms, 100 k-points): from 27 s (bands at 215 k-points) to 37 s (bands at 253 k-points) on 16 vCPUs (Intel Xeon), summing to 2.6 min.", "BoltzTraP2, band interpolation and Boltzmann transport (5 atoms, 3 bands, 723 irreducible k-points): 36 s on 4 vCPUs (AMD EPYC).", "Together these used 46 vCPU-minutes."]}}